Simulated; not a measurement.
{"formula": "Ba2TbSbO6", "space_group": "Fm-3m", "property": "lattice thermal conductivity", "of": {"temperature_K": 300}, "method": {"name": "harmonic phonons by finite displacements in r²SCAN", "program": "Our DFT code for the forces and phonopy 4.13 for the interpolation, with our own scripts for the force constants and sums", "known_error": "In our tests of r²SCAN, 11 of 136 crystals with a measured structure had an imaginary mode, and in 7 crystals whose lowest mode was at 20i to 73i cm⁻¹, VASP's lay within 9 cm⁻¹ of it."}, "notes": ["Our tests of these vibrations against measurement had no crystal with a partly filled 4f shell in the core.", "The values leave out spin–orbit coupling.", "The remaining notes are on the crystal's structure and ground state.", "Tb is calculated as trivalent, with its 4f electrons held in the core, so their moment and levels are left out. Its PAW file is pslibrary's, regenerated with an added f projector that was set by agreement with VASP.", "Tb's filled 4f level can really lie above the anions' bands, and narrow the gap greatly.", "The gap in r²SCAN is usually too narrow, unless a real 4f level lies inside it.", "The ground state's values with spin–orbit coupling are our DFT code's without it, plus the changes that VASP finds in r²SCAN, since our DFT code can't add it with our PAW files that hold 4f electrons in the core."], "caution": "Some of these results are doubtful; see the notes after them.", "values": {"conductivity_W_per_m_K": null}, "structure": {"cell": {"a": 8.458}, "sites": [["Ba", "8c", 0.25, 0.25, 0.25], ["Tb", "4a", 0, 0, 0], ["Sb", "4b", 0.5, 0.5, 0.5], ["O", "24e", 0.2646, 0, 0]], "relaxed_in": "r²SCAN", "starting_structure": "a measured one from the Crystallography Open Database"}, "ground_state": {"method": "r²SCAN", "program": "our DFT code", "energy_above_hull_meV_per_atom": 0, "magnetic_order_without_4f_moments": "none"}, "notes_on_the_results": {"notes": ["No conductivity was calculated, since the Boltzmann equation needs every phonon to be real.", "There are imaginary modes at 1 of the 8 wavevectors that were calculated. The lowest calculated mode is 29i cm⁻¹ at Γ. It has 100% of its kinetic energy on O. O moves furthest. So the crystal would distort at 0 K, unless zero-point motion prevents it. Heat can make such a structure stable, which harmonic phonons can't show."]}, "run_times": {"this_property": ["Our DFT code, r²SCAN single point, 13 runs: from 9 s (10 atoms, 4×4×4 k-mesh) to 29 s (20 atoms, 32 k-points) on 4 vCPUs (AMD EPYC), summing to 5.0 min.", "Our DFT code, r²SCAN single point, 25 runs (40 atoms, 16 k-points): 13 to 19 s each on 16 vCPUs (AMD EPYC), summing to 6.5 min.", "Our DFT code, r²SCAN DFPT permittivity and Born charges with their ground state (10 atoms, 4×4×4 k-mesh, 4×4×4 k-mesh for the field's response in a reduced basis, 8×8×8 k-mesh for the sum of the electric susceptibility): 94 s on 4 vCPUs (AMD EPYC).", "phonopy, phonon spectrum and thermal properties from given force constants (10 atoms): 2 s on 4 vCPUs (AMD EPYC).", "phonopy, phonon density of states from given force constants (10 atoms): 4 s on 4 vCPUs (AMD EPYC).", "Together these used 2.2 vCPU-hours."]}}